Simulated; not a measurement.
{"formula": "Tl2SrPu3O12", "space_group": "C2/m", "property": "relaxed structure and formation energy", "method": {"name": "r²SCAN", "program": "dft", "known_error": "On compounds of Pa to Cm in our tests, with or without rVV10, it missed over 50 measured formation enthalpies by 0.07 to 0.08 eV per atom and 147 volumes by 2.2% on average."}, "notes": ["A learned potential took the relaxation's first steps, and DFT finished it. No distortion of lower symmetry was looked for, except any that an order of spins or orbitals brings, so the crystal may be unstable against one.", "The values with spin–orbit coupling rest on a further run, with no atom moved and the spins started along c. All the others leave it out. With Pa to Cm we haven't tested the coupling's effect on the formation energy against measurement, and it can differ much between functionals and between programs.", "The hull is built from a list of measured and predicted phases of these elements, in the same method. Most of those were relaxed by a learned potential and then loosely by DFT, which in a few left the potential's cell as it was.", "In our tests the cohesive energies of Th to Cm missed by up to 1 eV per atom.", "Without spin–orbit coupling, which lowers free atoms of Tl, Pb, Bi and Po, the cohesive energy is too high.", "The density takes Pu's mass number as 244.", "A label such as Pu1 counts that element's sites, in the structure's order.", "Our list of phases has no other structure of this formula, so none was compared.", "A partly filled 5f shell has several states in r²SCAN, and a calculation can end in one that is up to 0.1 eV per atom above the lowest, with another gap and another ranking of the magnetic orders. An order of the 5f electrons can distort a crystal far more here than it really does: in our tests it strained a cubic one by 3.5%.", "The moments on plutonium are the spins alone, without the orbital moment, which opposes the spin and is usually as large or larger. The real moments on plutonium, and their order, may be quite different, or they may vanish.", "Plutonium has no stable isotope, so this crystal is radioactive.", "Its gap is called direct or indirect in the zone of the magnetic cell, which is twice as large as the crystal's primitive cell and folds its bands. r²SCAN puts the filled 5f levels of plutonium too high and the empty ones too low, so the real gap may be much wider than r²SCAN's, as it was by 1.5 to 2 eV in our tests of three dioxides.", "Its band edges weren't searched for again with spin–orbit coupling, so its gap with that may be too wide. Its two gaps alone don't show whether spin–orbit coupling has inverted the bands.", "With spin–orbit coupling a gap in r²SCAN is usually too narrow, unless the bands are inverted, so it needn't be nearer the real one than the gap without.", "r²SCAN can choose the wrong magnetic order, or give one to a crystal that really has none."], "caution": "Some of these results are doubtful; see the notes after them.", "structure": {"cell": {"a": 11.679, "b": 8.038, "c": 7.22, "beta": 117.06}, "sites": [["Tl", "4i", 0.4007, 0, 0.625], ["Sr", "2a", 0, 0, 0], ["Pu", "2c", 0, 0, 0.5], ["Pu", "4e", 0.25, 0.25, 0], ["O", "4i", 0.135, 0, 0.4426], ["O", "4i", 0.2632, 0, 0.1026], ["O", "8j", 0.0792, 0.1872, 0.751], ["O", "8j", 0.1565, 0.2891, 0.1416]], "relaxed_in": "r²SCAN", "before_relaxation": {"source": "a calculated one from the Alexandria database", "space_group": "R-3m", "cell": {"a": 8.084, "c": 16.71}, "sites": [["Tl", "6c", 0, 0, 0.3868], ["Sr", "3a", 0, 0, 0], ["Pu", "9d", 0.5, 0, 0.5], ["O", "18h", 0.1217, 0.8783, 0.1447], ["O", "18h", 0.1456, 0.8544, 0.7232]]}}, "values": {"formation_energy_eV_per_atom": -2.323, "energy_above_hull_meV_per_atom": 96, "cohesive_energy_eV_per_atom": 5.09, "band_gap_eV": 1.07, "gap_is_direct": false, "least_direct_gap_eV": 1.17, "density_g_per_cm3": 7.82, "volume_Å3_per_atom": 16.77, "magnetic_order": "antiferromagnetic", "kind_of_order_is_decided_in_this_method": true, "net_moment_μB_per_formula_unit": 0.0, "formation_energy_with_spin_orbit_eV_per_atom": -2.389, "band_gap_with_spin_orbit_eV": 0.75, "dimensions_of_bonding": 3, "is_polar": false, "nearest_neighbours_Å": {"Pu–O": 1.8, "Tl–O": 2.68, "Sr–O": 2.8}, "neighbours": {"Tl": "5 O (2 at 2.68, 1 at 2.77 and 2 at 3.13 Å) [1 more O at 3.36 Å]", "Sr": "12 O at 2.80 to 2.85 Å [distorted SrO₁₂ icosahedron]", "Pu1": "6 O (2 at 1.80 and 4 at 2.21 Å, the nearest two 180° apart) [PuO₆ octahedron, uneven bonds, angles 84 to 96°]", "Pu2": "6 O (2 at 1.83, 2 at 2.05 and 2 at 2.12 Å) [PuO₆ octahedron, uneven bonds, angles 86 to 94°]", "O1 and O4": "1 Pu at 1.80 to 1.83 Å, 1 Tl at 2.68 to 2.77 Å and 1 Sr at 2.84 to 2.85 Å", "O2": "2 Pu at 2.12 Å (142° apart) and 1 Sr at 2.82 Å", "O3": "2 Pu at 2.05 and 2.21 Å (140° apart), 1 Sr at 2.80 Å and 1 Tl at 3.13 Å"}, "shortest_distances_of_other_pairs_Å": {"Tl–Tl": 3.53, "Sr–Pu": 3.54}, "lowest_mixture_of_other_formulas": [{"formula": "PuO2", "space_group": "Fm-3m", "share_of_atoms": 0.333, "formation_energy_eV_per_atom": -3.581, "structure_is_from": "the Materials Project"}, {"formula": "SrPuO4", "space_group": "Pbcm", "share_of_atoms": 0.333, "formation_energy_eV_per_atom": -3.02, "structure_is_by_analogy": true}, {"formula": "Tl2O3", "space_group": "Ia-3", "share_of_atoms": 0.278, "formation_energy_eV_per_atom": -0.783, "structure_is_from": "the Materials Project"}, {"formula": "O2", "space_group": "C2/m", "share_of_atoms": 0.056, "formation_energy_eV_per_atom": -0.028, "structure_is_from": "the Materials Project"}], "energy_above_that_mixture_meV_per_atom": 96}, "notes_on_the_results": {"notes": ["The crystal's relaxation began in space group R-3m with 18 atoms in the primitive cell, and didn't keep that symmetry.", "Through its 5 O, Tl shares edges with 2 Sr, and corners with 1 Sr and 7 Pu. Through its 12 O, Sr shares faces with 6 Pu, edges with 4 Tl, and corners with 2 Tl. Through its 6 O, Pu1 shares faces with 2 Sr, and corners with 6 Tl and 4 Pu (Pu–O–Pu 140°). Through its 6 O, Pu2 shares faces with 2 Sr, and corners with 4 Tl and 4 Pu (Pu–O–Pu 140 to 142°).", "The formation energy is relative to hcp Tl, fcc Sr (ferromagnetic in r²SCAN, unlike the real metal; the moments lower that metal by about 8 meV per Sr atom), distorted δ-Pu (not its usual form, antiferromagnetic in r²SCAN, unlike the real metal) and O₂ molecules.", "Against the structure on which the magnetic orders were first compared, the lowest one's relaxation strains the crystal by up to 1.4% and shifts atoms by up to 0.12 Å."]}, "run_times": {"relaxation_and_ground_state": ["The learned potential PET-OMat, first guess at the structure, which DFT may not use (18 atoms): 9 s on 4 vCPUs (Intel Xeon).", "r²SCAN single point, 3 runs (18 atoms): from 18 s (4×4×4 k-mesh, light settings) to 40 s (4×4×4 k-mesh, spin-polarised, light settings) on 4 vCPUs, summing to 82 s.", "r²SCAN single point, 15 runs (spin-polarised): from 24 s to 3.6 min (both of those: 36 atoms, 32 k-points, light settings) on 16 vCPUs (Intel Xeon), summing to 23 min.", "r²SCAN relaxation, 5 runs (spin-polarised): from 63 s (18 atoms, 7×7×7 k-mesh, 2 steps) to 26 min (36 atoms, 36 k-points, 18 steps) on 16 vCPUs, summing to 35 min.", "r²SCAN single point with band energies, 3 runs (36 atoms, spin-polarised): from 1.9 min (12 k-points, bands at 14 k-points) to 9.5 min (60 k-points, bands at 69 k-points) on 16 vCPUs (Intel Xeon), summing to 16 min.", "r²SCAN+SOC single point with band energies (36 atoms, 12 k-points, bands at 14 k-points): 16 min on 16 vCPUs (Intel Xeon).", "Together these used 24 vCPU-hours."]}}